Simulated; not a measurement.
{"material": "amorphous Ta₆₈Al₁₆Zr₁₆ oxide", "nominal_atomic_percent": {"Al": 4.91, "O": 69.33, "Ta": 20.86, "Zr": 4.91}, "how_its_cells_were_made": "The learned potential PET-MAD-S 1.6 cooled 6 melts of about 101 atoms (starting temperature 4100 to 4400 K) at 90 to 98 K/ps, with its pressure corrected to DFT's, to 45% of their starting temperature, and then to 300 K in a few ps. VASP, in r²SCAN+rVV10 without spin, then relaxed each glass's atoms and volume at 0 K. Springs kept the hot anions from pairing. So fast a quench leaves more disorder than a real glass has, and the composition may really crystallise or unmix.", "cell": "Number 5 of 6. One cell's values scatter about the glass's.", "atoms_in_the_cell": {"Al": 5, "O": 70, "Ta": 21, "Zr": 5}, "structure": {"method": "A learned potential's quench, last relaxed in r²SCAN+rVV10 by our DFT code.", "cubic_cell_side_angstrom": 10.934, "positions_angstrom": {"Al": [[7.06, 10.87, 1.84], [5.05, 3.95, 4.32], [6.66, 7.44, 8.69], [2.47, 2.24, 0.72], [5.31, 2.14, 1.7]], "O": [[1.88, 2.93, 7.35], [2.87, 9.67, 9.86], [4.25, 5.12, 3.0], [4.05, 0.15, 7.39], [2.21, 3.76, 1.47], [0.42, 6.33, 2.16], [7.47, 4.67, 6.95], [1.66, 6.04, 6.46], [1.03, 1.25, 0.85], [7.36, 2.22, 8.12], [3.74, 1.35, 1.56], [4.71, 2.76, 7.88], [7.24, 0.18, 9.61], [1.02, 2.47, 4.97], [3.96, 7.54, 5.73], [6.18, 7.61, 3.47], [9.29, 7.55, 0.9], [7.85, 0.28, 3.39], [8.92, 9.63, 5.48], [2.76, 2.53, 9.96], [5.73, 8.69, 9.55], [3.61, 4.85, 7.06], [9.84, 10.85, 8.97], [10.6, 4.62, 5.57], [5.64, 6.58, 0.71], [9.03, 2.69, 4.73], [5.54, 0.01, 2.75], [5.68, 2.63, 3.32], [8.49, 8.46, 9.32], [7.72, 1.01, 5.86], [3.46, 3.49, 4.94], [2.66, 6.45, 0.73], [5.95, 9.86, 5.48], [6.64, 1.32, 0.87], [9.48, 10.89, 0.86], [2.04, 9.66, 5.68], [10.42, 1.36, 3.29], [10.64, 2.4, 9.76], [4.01, 9.02, 3.89], [0.2, 7.93, 9.99], [6.05, 3.01, 5.71], [3.94, 8.73, 7.6], [0.6, 9.07, 1.46], [8.04, 3.33, 10.71], [4.02, 0.48, 4.8], [1.57, 0.59, 8.33], [3.38, 9.22, 1.31], [10.64, 0.33, 6.17], [2.56, 7.07, 9.1], [5.39, 5.49, 5.2], [8.8, 6.68, 5.58], [7.74, 5.4, 1.49], [5.22, 6.33, 8.07], [10.45, 9.89, 3.63], [9.95, 6.14, 8.1], [7.03, 7.91, 7.07], [1.86, 10.9, 3.01], [7.33, 9.41, 0.93], [8.64, 7.87, 3.28], [10.22, 5.19, 10.6], [1.32, 4.64, 3.86], [0.11, 7.63, 4.55], [6.06, 4.24, 9.22], [5.4, 3.49, 0.54], [10.91, 8.28, 7.0], [10.25, 3.5, 2.0], [4.67, 0.85, 9.68], [7.56, 6.28, 9.79], [9.83, 2.66, 7.25], [2.7, 6.97, 3.44]], "Ta": [[6.5, 5.07, 0.12], [5.55, 4.45, 7.35], [0.23, 9.37, 5.56], [4.48, 6.86, 4.02], [3.32, 6.75, 7.49], [10.44, 7.86, 2.58], [4.01, 9.69, 5.8], [3.62, 10.43, 2.62], [9.21, 0.52, 4.69], [9.83, 3.47, 0.15], [8.08, 2.93, 6.58], [0.21, 0.07, 1.99], [2.0, 4.09, 5.82], [10.73, 3.34, 3.94], [4.47, 9.95, 9.05], [9.64, 6.88, 9.82], [10.45, 6.42, 6.26], [2.3, 5.45, 2.27], [8.55, 10.1, 10.25], [10.78, 1.26, 8.15], [3.14, 1.8, 8.33]], "Zr": [[6.31, 2.13, 9.81], [5.97, 0.96, 4.66], [7.49, 8.25, 5.26], [2.04, 8.13, 10.87], [7.34, 7.43, 1.72]]}}, "density": {"method": "The volume that VASP's r²SCAN+rVV10 gave after the learned potential's quench.", "known_error": "It was 4% from the measured density (root mean square) in 45 oxide glasses and dense films.", "g_per_cm3": 7.0}, "thermal_conductivity": {"method": "Calculated by the harmonic theory of Allen and Feldman, in r²SCAN+rVV10 without spin, by our plane-wave PAW DFT code. That relaxed the cell's atoms again at its volume, to 0.003 eV/Å, and found its force constants by perturbation theory, at 500 eV and Γ. They were interpolated to 4×4×4 wavevectors, with the long-ranged forces of the Born charges. A mode's diffusivity sums its couplings to the others by the heat flux, and we gave that sum's delta function a Gaussian's standard deviation of 1.1 meV, which is four spacings of the lower half of the modes. The modes have Bose–Einstein statistics, and the structure is frozen at every temperature. Anharmonicity, the long free paths of sound waves, any electrons' heat and a film's interfaces are left out.", "known_error": "It usually reads low, and it failed its check on films. For about 55 bulk oxide glasses at room temperature, it gave a median 0.8 of the measured value, and 0.65 to 1.1 for eight in ten. About a quarter of those were measured as diffusivities, which we multiplied by our own heat capacities. For 19 oxide and nitride films the median was 0.8 too, but that range was 0.5 to 1.6, and it predicted the changes between one laboratory's films no better than assuming none. In–Zn and In–Ga–Zn oxides read 0.45 to 0.75, and no oxide of Hf or Zr could be checked. Other temperatures are nearly unchecked, and the cold values can be much lower still, as Si₃N₄'s was at 100 K.", "cautions": ["Some of these results are doubtful; see the notes after them."], "at_300_k_w_per_m_k": 0.798, "along_x_y_and_z_at_300_k_w_per_m_k": [0.776, 0.828, 0.789], "by_temperature_w_per_m_k": {"100 K": 0.402, "150 K": 0.552, "200 K": 0.66, "250 K": 0.739, "300 K": 0.798, "400 K": 0.875, "500 K": 0.92, "600 K": 0.948}, "notes_on_the_results": {"cautions": ["In this cell, some interpolated modes away from Γ are imaginary, and are left out."]}}, "dielectric_response": {"method": "Perturbation theory in r²SCAN+rVV10 by our DFT code, on a shifted 2×2×2 mesh, with the ions' part from the harmonic modes at Γ. One soft mode can dominate that part in a cell.", "known_error": "These weren't themselves checked against measurements. In 356 oxide cells both constants were a median 2% above those of a method in VASP, whose static constant erred by about 25% against measured oxides. That one was 1.6 to 1.8 times too high for five of nine films with much La or Zr, and only 0.4 to 0.6 of the four highest measured constants, those of Nb₂O₅, SrTa₂O₆, LaLuO₃ and a bismuth borate.", "electronic_dielectric_constant": 4.25, "static_dielectric_constant": 20.0, "mean_born_charges_e": {"Al": 3.27, "O": -2.4, "Ta": 5.93, "Zr": 5.38}}, "run_times": ["r²SCAN+rVV10 relaxation, perturbation theory with a field and Allen–Feldman sums in our DFT code (101 atoms): 662 s on 16 vCPUs (AMD EPYC)."]}